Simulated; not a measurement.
{"formula": "KLi2AcAs2", "space_group": "P-3m1", "property": "orbital make-up of the electronic states", "method": {"name": "r²SCAN+rVV10, with Löwdin's projections of the states", "program": "our DFT code", "known_error": "In our tests on 61 crystals, our DFT code and VASP agreed within 0.05 eV on a centre and 1 point on a share nine times in ten, but another choice of orbitals often changes a share by 10 to 60% of itself, and typically moves a centre by 0.1 eV, or by 0.3 for an early metal's d and 0.7 for a metal's p."}, "notes": ["Our DFT code projects the states on free atoms' orbitals, made orthogonal by Löwdin's method, and our own script averages over energy, so counts and shares are approximate.", "A shell's centre is the mean energy of the middle 80% of its filled states, over all its element's atoms, and its marks are the means around their 10% and 90% points. Its count includes its share of the bonds, so a formally empty shell has one too.", "Energies are from the valence-band top, and states are counted down to −12 eV, or −17 for K 3p, Ac 6d, As 4s and As 4p. A shell may have gaps between its marks, so its centre is a mean and needn't be a level. Weight in a distant band can pull a mark far out, and the centre too.", "The shares of the highest filled and the lowest empty state are means over any states that are degenerate with them. Those within 0.3 eV can differ, since a flatter band nearby can outweigh that state.", "The rest of the states lies in shells that aren't named, such as most elements' outer s, or in no orbital, as between the atoms. Most metals' empty p shells aren't projected on, so their neighbours' counts and shares take in part of that weight.", "The d shell of Ac is wide enough to take in part of the neighbours' states, so its weight in the filled states can be too high.", "The f shell of Ac is empty in the free atom, so its count is mixed in from other states, and its weight in the filled states depends much on the projection.", "The values leave out spin–orbit coupling.", "The remaining notes are on the crystal's structure and ground state.", "The gap in r²SCAN+rVV10 is typically 20 to 30% too narrow, by our tests."], "values": {"filled_shells": {"K 3p": {"electrons_per_atom": 6.0, "centre_eV": -14.27, "lower_mark_eV": -14.3, "upper_mark_eV": -14.2}, "Ac 6d": {"electrons_per_atom": 2.0, "centre_eV": null, "lower_mark_eV": null, "upper_mark_eV": -0.8}, "Ac 5f": {"electrons_per_atom": 0.4, "centre_eV": -1.93, "lower_mark_eV": -9.1, "upper_mark_eV": -0.4}, "As 4s": {"electrons_per_atom": 1.6, "centre_eV": -9.21, "lower_mark_eV": -9.6, "upper_mark_eV": -8.9}, "As 4p": {"electrons_per_atom": 4.4, "centre_eV": -1.19, "lower_mark_eV": -2.3, "upper_mark_eV": -0.4}}, "shares_within_0.3_eV_of_the_valence_band_top_percent": {"As 4p": 84, "Ac 5f": 8, "Ac 6d": 3, "the rest": 5}, "shares_within_0.3_eV_of_the_conduction_band_bottom_percent": {"Ac 6d": 70, "As 4p": 12, "Ac 5f": 2, "As 4s": 1, "the rest": 15}, "shares_of_the_highest_filled_state_percent": {"As 4p": 86, "Ac 5f": 11, "the rest": 3}, "shares_of_the_lowest_empty_state_percent": {"Ac 6d": 75, "As 4p": 10, "the rest": 14}}, "structure": {"cell": {"a": 4.513, "c": 8.67}, "sites": [["K", "1a", 0, 0, 0], ["Li", "2d", "1/3", "2/3", 0.2358], ["Ac", "1b", 0, 0, 0.5], ["As", "2d", "1/3", "2/3", 0.7208]], "relaxed_in": "r²SCAN+rVV10", "starting_structure": "a calculated one from the Alexandria database"}, "ground_state": {"method": "r²SCAN+rVV10", "program": "our DFT code", "energy_above_hull_meV_per_atom": 0, "magnetic_order": "none"}, "notes_on_the_results": {"notes": ["Part of Ac 6d lies far down, among the s bands, which pull its lower mark down to −9.3 eV, and can pull its centre too, which comes out at −2.36 eV, so neither is given as a value.", "The highest energy at which K 3p holds most of the states is −14.20 eV, and the next band begins 4.35 eV above that."]}, "run_times": {"this_property": ["Our DFT code, r²SCAN+rVV10 single point with density of states (6 atoms, 147 k-points, 1,372-point k-mesh for the density of states): 28 s on 16 vCPUs (Intel Xeon)."]}}